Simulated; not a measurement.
{"material": "amorphous Si₅₀K₂₉B₂₁ oxide", "nominal_atomic_percent": {"B": 8.54, "K": 11.79, "O": 59.35, "Si": 20.33}, "how_its_cells_were_made": "The learned potential PET-MAD-S 1.6 cooled 6 melts of about 98 atoms (starting temperature 3900 to 4500 K) at 110 to 120 K/ps, with its pressure corrected to DFT's, to 45% of their starting temperature, and then to 300 K in a few ps. VASP, in r²SCAN+rVV10 without spin, then relaxed each glass's atoms and volume at 0 K. Springs kept the hot anions from pairing. So fast a quench leaves more disorder than a real glass has, and the composition may really crystallise or unmix.", "caution": "Some of these results are doubtful; see the notes after them.", "cell": "Number 6 of 6. One cell's values scatter about the glass's.", "atoms_in_the_cell": {"B": 8, "K": 12, "O": 58, "Si": 20}, "structure": {"method": "A learned potential's quench, last relaxed in r²SCAN+rVV10 by our DFT code.", "cubic_cell_side_angstrom": 11.502, "positions_angstrom": {"B": [[7.24, 11.21, 7.39], [3.46, 7.8, 9.29], [9.87, 2.73, 8.87], [0.3, 8.74, 2.8], [11.47, 1.12, 7.53], [11.36, 3.25, 4.58], [7.19, 3.87, 5.24], [1.29, 8.7, 7.87]], "K": [[4.87, 4.68, 11.08], [9.93, 9.65, 6.65], [3.56, 7.52, 1.25], [2.17, 2.62, 10.02], [5.97, 2.75, 8.19], [6.63, 6.65, 7.7], [10.2, 5.79, 6.67], [1.48, 0.11, 4.68], [9.07, 4.77, 2.63], [9.16, 1.32, 4.77], [5.95, 2.48, 1.92], [1.61, 3.55, 1.92]], "O": [[3.73, 10.69, 0.42], [0.81, 2.55, 4.14], [3.15, 10.98, 9.38], [3.97, 8.6, 10.31], [3.32, 0.43, 6.99], [8.17, 10.88, 11.03], [10.76, 2.21, 8.04], [7.96, 11.44, 6.35], [4.91, 0.37, 4.99], [11.19, 0.52, 6.42], [5.9, 0.21, 7.54], [6.64, 2.83, 10.73], [0.17, 8.82, 8.83], [3.65, 1.95, 0.65], [1.38, 7.9, 2.55], [6.14, 11.24, 2.75], [1.01, 7.34, 10.89], [8.41, 7.12, 0.86], [9.06, 2.02, 9.72], [1.1, 0.84, 8.38], [5.7, 10.48, 10.21], [8.93, 4.06, 11.39], [8.46, 1.65, 0.79], [0.19, 10.03, 2.36], [9.78, 4.13, 8.9], [11.27, 5.04, 10.91], [3.81, 4.01, 8.58], [7.56, 8.48, 10.2], [3.57, 0.32, 2.76], [2.73, 5.77, 6.82], [7.58, 6.97, 3.32], [4.02, 6.55, 9.1], [4.39, 9.55, 3.83], [7.15, 4.36, 6.4], [11.47, 5.49, 2.52], [1.52, 0.46, 1.16], [10.12, 8.55, 10.94], [5.86, 6.34, 1.32], [8.36, 7.52, 5.89], [7.25, 3.34, 4.1], [8.58, 10.86, 2.13], [7.57, 9.44, 4.14], [4.68, 9.68, 6.45], [10.53, 0.09, 0.58], [10.32, 3.83, 4.97], [6.73, 8.9, 1.71], [7.68, 10.41, 8.47], [2.37, 5.18, 0.13], [1.58, 5.43, 9.11], [0.89, 7.79, 6.79], [5.82, 7.71, 5.14], [9.09, 6.35, 9.95], [10.9, 8.05, 3.58], [0.83, 9.87, 11.23], [1.16, 6.26, 4.75], [3.16, 7.84, 5.31], [1.61, 9.99, 7.29], [2.49, 8.2, 8.49]], "Si": [[1.99, 6.93, 5.97], [3.05, 5.36, 8.37], [0.4, 10.83, 0.94], [7.03, 7.26, 1.78], [3.17, 0.55, 1.16], [7.28, 10.06, 2.68], [9.79, 4.92, 10.32], [2.25, 11.25, 8.04], [4.75, 11.12, 3.58], [4.52, 8.65, 5.2], [7.43, 7.87, 4.68], [0.16, 8.62, 10.41], [0.45, 6.7, 3.35], [4.74, 11.31, 6.52], [7.25, 10.08, 9.98], [8.93, 0.1, 0.73], [4.12, 10.21, 10.43], [8.16, 2.64, 10.98], [1.25, 5.74, 10.7], [8.78, 7.65, 10.89]]}}, "density": {"method": "The volume that VASP's r²SCAN+rVV10 gave after the learned potential's quench.", "known_error": "It was 4% from the measured density (root mean square) in 45 oxide glasses and dense films.", "g_per_cm3": 2.23}, "thermal_conductivity": {"method": "Calculated by the harmonic theory of Allen and Feldman, in r²SCAN+rVV10 without spin, by our plane-wave PAW DFT code. That relaxed the cell's atoms again at its volume, to 0.003 eV/Å, and found its force constants by perturbation theory, at 500 eV and Γ. They were interpolated to 4×4×4 wavevectors, with the long-ranged forces of the Born charges. A mode's diffusivity sums its couplings to the others by the heat flux, and we gave that sum's delta function a Gaussian's standard deviation of 1.3 meV, which is four spacings of the lower half of the modes. The modes have Bose–Einstein statistics, and the structure is frozen at every temperature. Anharmonicity, the long free paths of sound waves, any electrons' heat and a film's interfaces are left out.", "known_error": "It usually reads low, and it failed its check on films. For about 55 bulk oxide glasses at room temperature, it gave a median 0.8 of the measured value, and 0.65 to 1.1 for eight in ten. About a quarter of those were measured as diffusivities, which we multiplied by our own heat capacities. For 19 oxide and nitride films the median was 0.8 too, but that range was 0.5 to 1.6, and it predicted the changes between one laboratory's films no better than assuming none. In–Zn and In–Ga–Zn oxides read 0.45 to 0.75, and no oxide of Hf or Zr could be checked. Other temperatures are nearly unchecked, and the cold values can be much lower still, as Si₃N₄'s was at 100 K.", "cautions": ["Some of these results are doubtful; see the notes after them."], "at_300_k_w_per_m_k": 0.594, "along_x_y_and_z_at_300_k_w_per_m_k": [0.624, 0.537, 0.621], "by_temperature_w_per_m_k": {"100 K": 0.349, "150 K": 0.445, "200 K": 0.51, "250 K": 0.558, "300 K": 0.594, "400 K": 0.646, "500 K": 0.679, "600 K": 0.702}, "notes_on_the_results": {"cautions": ["In this cell, some interpolated modes away from Γ are imaginary, and are left out."]}}, "dielectric_response": {"method": "Perturbation theory in r²SCAN+rVV10 by our DFT code, on a shifted 2×2×2 mesh, with the ions' part from the harmonic modes at Γ. One soft mode can dominate that part in a cell.", "known_error": "These weren't themselves checked against measurements. In 356 oxide cells both constants were a median 2% above those of a method in VASP, whose static constant erred by about 25% against measured oxides. That one was 1.6 to 1.8 times too high for five of nine films with much La or Zr, and only 0.4 to 0.6 of the four highest measured constants, those of Nb₂O₅, SrTa₂O₆, LaLuO₃ and a bismuth borate.", "electronic_dielectric_constant": 2.18, "static_dielectric_constant": 5.73, "mean_born_charges_e": {"B": 1.89, "K": 1.18, "O": -1.56, "Si": 3.06}}, "notes_on_the_results": {"caution": ["In this cell, as last relaxed in r²SCAN+rVV10 by our DFT code, boron has only two neighbours within 2 Å at 2 of 8 sites. The learned potential's fast quench often leaves such atoms, which a real glass needn't have. In r²SCAN+rVV10, cells with them typically have a harmonic mode at 1,800 to 2,100 cm⁻¹, which cells without them lack."]}, "run_times": ["r²SCAN+rVV10 relaxation, perturbation theory with a field and Allen–Feldman sums in our DFT code (98 atoms): 465 s on 16 vCPUs (AMD EPYC)."]}